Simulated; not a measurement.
{"formula": "Ti2AlC", "space_group": "R3m", "property": "core-level binding energy in X-ray photoemission", "of": {"line": "Al 2p3/2"}, "method": {"name": "HSE06 without the valence electrons' spin–orbit coupling, with a core electron lifted to the Fermi level on one atom in a supercell of 64 atoms, and the valence electrons relaxed (ΔSCF)", "program": "dft", "known_error": "In our tests without moments, this calculation in HSE06 missed 25 measured lines of B to Ti by 0.45 eV on average, mostly on the low side."}, "notes": ["The energies are the calculation's own, with no measured line to set their scale. In the supercell, the DFT code's search for a lower state of the electrons was off. Satellites, vibrations and surfaces are left out."], "caution": "The crystal's structure or ground state is in some doubt; see the notes after the results.", "values": {"binding_energy_from_the_fermi_level_eV": 72.16, "counted_from": "the Fermi level"}, "structure": {"cell": {"a": 3.049, "c": 20.66}, "sites": [["Ti", "3a", 0, 0, 0], ["Ti", "3a", 0, 0, 0.2224], ["Al", "3a", 0, 0, 0.4446], ["C", "3a", 0, 0, 0.6119]], "relaxed_in": "r²SCAN", "starting_structure": "a calculated one from the Alexandria database"}, "ground_state": {"method": "r²SCAN", "program": "dft", "energy_above_hull_meV_per_atom": 27, "magnetic_order": "none"}, "notes_on_the_results": {"notes": ["The same calculation in plain r²SCAN gives 73.65 eV. Part of that difference is the core's own, and alike in all of the element's crystals.", "The remaining notes are on the crystal's structure and ground state.", "The crystal lies 27 meV per atom above another structure of this formula, one from the Materials Project in space group P6_3/mmc."]}, "run_times": {"this_property": ["HSE06 single point (4 atoms, 512 k-points): 11 s on 16 vCPUs (AMD EPYC).", "HSE06 ΔSCF core-level binding energy from a ground state and a spin-polarised core-hole run (64 atoms, 32 k-points): 28 min on 32 vCPUs (AMD EPYC).", "r²SCAN single point (4 atoms, 512 k-points): 6 s on 4 vCPUs (Intel Xeon).", "r²SCAN ΔSCF core-level binding energy from a ground state and a spin-polarised core-hole run (64 atoms, 32 k-points): 1.8 min on 16 vCPUs (AMD EPYC).", "Together these used 16 vCPU-hours."]}}